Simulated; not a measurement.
{"formula": "PbHf(AsO4)2", "space_group": "C2/m", "property": "refractive index and optical absorption", "method": {"name": "r²SCAN with spin–orbit coupling, by independent particles, with the shift that would give HSE06's gap without the coupling, and without excitons, local fields or phonons", "program": "dft", "known_error": "In our tests it missed 15 measured gaps of compounds of Tl, Pb or Bi by 0.4 eV on average, mostly too low, and eight refractive indices were 4% too high."}, "notes": ["Each transition is smeared by 0.1 eV, which limits how well an onset is placed.", "The remaining notes are on the crystal's structure and ground state.", "The gap in r²SCAN is typically 20 to 30% too narrow, by our tests.", "With spin–orbit coupling a gap in r²SCAN is usually too narrow, so it needn't be nearer the real one than the gap without."], "values": {"refractive_index_at_long_wavelengths": 1.87, "electronic_permittivity": 3.49, "refractive_index_at_589_nm": 1.9, "refractive_index_at_589_nm_by_polarisation": {"along b": 1.86, "at 13° from a": 1.91, "at 12° from c": 1.94}, "birefringence_at_long_wavelengths": 0.079, "birefringence_at_589_nm": 0.083, "abbe_number": 34, "onset_of_direct_absorption_at_1_per_μm_eV": 5.18, "onset_above_band_gap_eV": 0.09, "onset_of_direct_absorption_at_10_per_μm_eV": 5.34, "direct_absorption_at_589_nm_per_μm": 0, "efficiency_of_an_ideal_solar_cell_0.5_μm_thick_by_direct_absorption_percent": 0.0}, "structure": {"cell": {"a": 8.506, "b": 5.596, "c": 7.599, "beta": 91.73}, "sites": [["Pb", "2a", 0, 0, 0], ["Hf", "2c", 0, 0, 0.5], ["As", "4i", 0.3637, 0, 0.7274], ["O", "4i", 0.2342, 0, 0.5564], ["O", "4i", 0.2933, 0, 0.9277], ["O", "8j", 0.0224, 0.2519, 0.2986]], "relaxed_in": "r²SCAN", "starting_structure": "a calculated one, made by putting other elements into a structure from the Materials Project or the Crystallography Open Database and relaxing it with the learned potential PET-OMat"}, "ground_state": {"method": "r²SCAN", "program": "dft", "energy_above_hull_meV_per_atom": 8, "magnetic_order": "none"}, "notes_on_the_results": {"notes": ["Every transition is moved up by 1.03 eV, which without the coupling would make the least direct gap 5.53 eV, as in HSE06. The coupling narrows r²SCAN's least direct gap by 0.35 eV, to 4.16 eV, which the shift makes 5.18 eV. It narrows r²SCAN's band gap by 0.22 eV, and the same change turns the 5.32 eV in HSE06 into 5.10 eV.", "All polarisations reach 1 per μm together, at 5.18 eV.", "Up to 12 eV, the mean ε₂, smoothed by 0.1 eV, has peaks of 2.9 at 5.6 eV and 4.7 at 7.9 eV.", "Without the coupling, by the same functional and shift, absorption would reach 1 per μm at 5.57 eV, which is 0.25 eV above its band gap of 5.32 eV; the spread between polarisations would be 0.22 eV; the index at 589 nm would be 1.89; the Abbe number would be 38.0; a film's efficiency would be 0.0%."]}, "run_times": {"this_property": ["r²SCAN single point, 2 runs (12 atoms): 8 s (48 k-points) and 22 s (240 k-points) on 4 vCPUs (Intel Xeon).", "HSE06 single point with band energies (12 atoms, 36 k-points, bands at 5 k-points): 14 s on 16 vCPUs (Intel Xeon).", "r²SCAN+SOC single point with band energies (12 atoms, 48 k-points, with a search for the band edges over many further k-points): 13 s on 16 vCPUs (Intel Xeon).", "r²SCAN+SOC single point with independent-particle optics (12 atoms, 108 k-points, 2,916-point k-mesh for the optics, 206 bands): 12 min on 16 vCPUs (Intel Xeon).", "r²SCAN single point with independent-particle optics (12 atoms, 108 k-points, 2,916-point k-mesh for the optics, 103 bands): 2.0 min on 16 vCPUs (Intel Xeon).", "r²SCAN single point with independent-particle optics (12 atoms, 96 k-points, 48-point k-mesh for the optics, 103 bands, k·p interpolation between the k-points): 60 s on 4 vCPUs (Intel Xeon).", "Together these used 4.0 vCPU-hours."]}}